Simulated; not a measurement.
{"formula": "C30H28CuN8O6S2", "space_group": "P-1", "property": "surface energy and band edges", "of": {"face": "(0 1 0)", "terminations": ["S, with C at 1.52 Å, N at 2.63 Å, H (out of H2N) at 4.06 Å, Cu at 4.31 Å, C at 4.46 Å, HN (out of H2N) at 4.63 Å and C at 4.78 Å beneath it as cut", "H (out of H2N), with C at 0.39 Å, HN (out of H2N) at 0.57 Å, C at 0.72 Å, C at 0.97 Å, H at 1.07 Å, C at 1.19 Å, C at 1.30 Å, HO2 at 1.41 Å, C at 1.75 Å, H at 2.04 Å, N at 2.27 Å, C at 2.47 Å, N at 2.57 Å, C2H3O at 2.80 Å, C at 3.24 Å, C2H2 at 3.39 Å, C at 3.61 Å, H at 3.73 Å, H at 4.03 Å, 2 H at 4.17 Å and 2 C at 4.72 Å beneath it as cut"]}, "method": {"name": "r²SCAN+rVV10 on a slab, with HSE06 for the band edges that are marked so", "program": "dft", "known_error": "Magnets with a gap are untested, and on ten faces of other crystals ionisation energies were on average 0.8 eV too low in r²SCAN and 0.4 eV off in HSE06, and up to 1.7 and 1.1 too low."}, "notes": ["The slab was started in the crystal's magnetic order, and no other was tried at the face.", "The band edges are the crystal's own, and leave out the face's states in the gap, which either side may hold.", "Layers, chains or molecules can stay where they began, with forces under the limit, so the outer atoms' moves are unsure.", "The moments are sizes, for each element's outermost atoms, however deep those lie. Each is within a sphere whose radius is about 0.4 of its atom's shortest bond, so a change in that bond at the face changes the value by that alone.", "The cut isn't flat, but goes round some atoms.", "The cut breaks 1.2 Cu–N (2.01 Å) and 1.2 Cu–O (2.44 Å) bonds per nm², for the two new faces together.", "The slab's two sides differ, so its energy and stress are their means, and any pair of numbers is in the order of the terminations.", "The slab's atoms weren't shaken in DFT, so any distortion that orders the orbitals at the face may have been missed. In our tests with a U on six faces whose ions have a choice of orbitals, shaking lowered two surface energies, by 12 and 23%.", "The slab is bare and stoichiometric. A learned potential (PET-OMat) chose its cut, and r²SCAN+rVV10 relaxed it from the crystal's own positions, with its middle held. A reconstruction may have been missed.", "The remaining notes are on the crystal's structure and ground state.", "Without a U, the gap in r²SCAN+rVV10 of a compound with moments on an open d shell can be several times too narrow.", "r²SCAN+rVV10 can choose the wrong magnetic order, or give one to a crystal that really has none."], "caution": "Some of these results are doubtful; see the notes after them.", "structure": {"cell": {"a": 7.052, "b": 9.852, "c": 12.492, "alpha": 101.95, "beta": 106.86, "gamma": 106.79}, "sites": [["Cu", "1a", 0, 0, 0], ["C", "2i", 0.0098, 0.9836, 0.2335], ["C", "2i", 0.0237, 0.3352, 0.5238], ["C", "2i", 0.0128, 0.6548, 0.1295], ["C", "2i", 0.0373, 0.5014, 0.9487], ["C", "2i", 0.071, 0.0528, 0.683], ["C", "2i", 0.0761, 0.7057, 0.7173], ["C", "2i", 0.1357, 0.3561, 0.3612], ["C", "2i", 0.1854, 0.3757, 0.4812], ["C", "2i", 0.1862, 0.729, 0.5566], ["C", "2i", 0.2398, 0.7507, 0.6767], ["C", "2i", 0.2903, 0.106, 0.7118], ["C", "2i", 0.3283, 0.0814, 0.9028], ["C", "2i", 0.3435, 0.3121, 0.1403], ["C", "2i", 0.3405, 0.8318, 0.1316], ["C", "2i", 0.4219, 0.1178, 0.8237], ["O", "2i", 0.2468, 0.8726, 0.0516], ["O", "2i", 0.3205, 0.7129, 0.4089], ["O", "2i", 0.47, 0.1304, 0.4181], ["N", "2i", 0.118, 0.0339, 0.8753], ["N", "2i", 0.2236, 0.1876, 0.1125], ["N", "2i", 0.2414, 0.7406, 0.1808], ["N", "2i", 0.3571, 0.7737, 0.5131], ["H", "2i", 0.0393, 0.9622, 0.4035], ["H", "2i", 0.0375, 0.4386, 0.1037], ["H", "2i", 0.0459, 0.3509, 0.7991], ["H", "2i", 0.0586, 0.3533, 0.617], ["H", "2i", 0.0629, 0.2854, 0.922], ["H", "2i", 0.1139, 0.7207, 0.8105], ["H", "2i", 0.1793, 0.0274, 0.2525], ["H", "2i", 0.2103, 0.5605, 0.9808], ["H", "2i", 0.2624, 0.3898, 0.3284], ["H", "2i", 0.35, 0.4235, 0.5428], ["H", "2i", 0.3299, 0.7018, 0.2368], ["H", "2i", 0.3572, 0.1341, 0.6474], ["H", "2i", 0.4058, 0.7996, 0.7356], ["H", "2i", 0.4254, 0.0918, 0.9909], ["S", "2i", 0.4884, 0.5182, 0.8176]], "relaxed_in": "r²SCAN+rVV10", "starting_structure": "a measured one from the Crystallography Open Database", "slab": {"atoms": 225, "thickness_A": 26.8, "surface_cell": {"a": 7.05, "b": 12.44, "gamma": 106.0}}}, "values": {"mean_surface_energy_J_per_m2": null, "ionisation_energy_eV": [6.5, 6.69], "electron_affinity_eV": [4.85, 5.05], "ionisation_energy_hse06_eV": [7.26, 7.33], "electron_affinity_hse06_eV": [4.56, 4.63], "filled_surface_states_above_valence_top_eV": 0.25, "empty_surface_states_below_conduction_bottom_eV": 0.7, "mean_tensile_surface_stress_averaged_over_directions_N_per_m": 0.1, "outer_atoms_move_out_from_slab_middle_A": [{"S": -1.72}, {"H": 0.43}], "moment_within_spheres_of_topmost_atoms_μB": [{"Cu": 0.51}, {"Cu": 0.66}], "their_moment_within_spheres_in_the_crystal_μB": [{"Cu": 0.67}, {"Cu": 0.67}]}, "ground_state": {"method": "r²SCAN+rVV10", "program": "dft", "energy_above_hull_meV_per_atom": 301, "magnetic_order": "ferromagnetic", "kind_of_order_is_decided_in_this_method": false}, "notes_on_the_results": {"notes": ["Relaxed in a learned potential, the crystal would itself distort in this face's cell. That may have lowered the surface energy by up to 0.07 J/m², so it isn't given as a value. The slab's free planes may have distorted too, so its other values are less sure.", "Relaxing moves S atoms by up to 2.7 Å, so the values are of a face that has rearranged, and may no longer end as it was cut.", "The remaining notes are on the crystal's structure and ground state.", "The crystal's relaxation moved far from the starting structure.", "Its volume ends 7% smaller than in the measured structure from which it began. The calculation leaves out thermal and zero-point expansion.", "The magnetic order is undecided, since the lowest states are too close to rank with confidence. The spins lie 7.1 Å or more apart and hardly couple, so they would be paramagnetic at all but the lowest temperatures."]}, "run_times": {"this_property": ["The learned potential PET-OMat, first guess at the structure, which DFT may not use (75 atoms): 40 s on 4 vCPUs (Intel Xeon).", "The learned potential PET-OMat, screening and relaxations of candidate slabs, 6 runs: from 10 s (at most 96 atoms) to 34 min (at most 200 atoms, 10 faces) on 16 vCPUs (AMD EPYC), summing to 62 min.", "r²SCAN+rVV10 single point, 14 runs (spin-polarised): from 25 s (75 atoms, 18 k-points) to 15 min (225 atoms, 12 k-points, cell with vacuum) on 16 vCPUs, summing to 44 min.", "r²SCAN+rVV10 relaxation in a fixed cell, 6 runs (spin-polarised, cell with vacuum): from 4.0 min (150 atoms, 4 k-points, 13 steps) to 25 min (225 atoms, 8 k-points, 16 steps) on 16 vCPUs, summing to 63 min.", "r²SCAN+rVV10 single point with band energies, 4 runs (spin-polarised): from 29 s (75 atoms, 12 k-points, bands at 1 k-point) to 7.5 min (225 atoms, 12 k-points, bands at 17 k-points, cell with vacuum) on 16 vCPUs, summing to 18 min.", "HSE06 single point with band energies (75 atoms, 12 k-points, bands at 3 k-points, spin-polarised): 48 s on 32 vCPUs (AMD EPYC).", "HSE06 single point, 3 runs (150 atoms, spin-polarised, cell with vacuum): from 2.8 min (2 k-points) to 19 min (6 k-points) on 16 vCPUs, summing to 34 min.", "Together these used 59 vCPU-hours.", "These runs were for 3 cuts of its faces together."]}}